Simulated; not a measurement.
{"material": "amorphous As₃₉Si₈Se₃₅S₁₈", "family": "chalcogenide glasses", "design": {"Ge": 0, "As": 39, "Sb": 0, "Si": 8, "Ga": 0, "chalcogens": {"Se": 66, "S": 34}}, "nominal_atomic_percent": {"As": 39, "Si": 8, "Se": 34.98, "S": 18.02}, "method": "A learned potential (a NEP fitted to r²SCAN-D3) cooled 16 melts of about 400 atoms from 1400 K at 0.5 K/ps in LAMMPS. The melts were cooled under 0.1 GPa, which was then released. The densities and neighbours are the potential's, at 300 K, over the 16 that stayed amorphous. The mean coordination counts an atom's neighbours, which lie within 1.18 times the sum of the covalent radii. The neighbours are counted in the same way. The rest are means over small cells, which the potential quenched faster. r²SCAN-D3 in the DFT code relaxed the atoms without spin, in a cell whose volume the potential had set, and HSE06 was run on the result. A gap lies between a cell's highest filled and lowest empty levels at Γ. The gap without tail states leaves about four orbitals per hundred atoms out of each band. The formation energy is from the elements' crystals, with no correction. The quench is many orders of magnitude faster than any real melt's, and the glass has no hydrogen or pores, so a deposited film may be denser or lighter. This composition may crystallise or unmix when it is really melted. In tests r²SCAN-D3 lowered the potential's resting cells by 20 to 75 meV/atom, so the potential's structures are approximate.", "check_against_measurements": {"summary": "This method's density was compared with 44 bulk chalcogenide glasses. It was 5% low on average and 12% low at worst, and a change between any two was off by 4.4% (root mean square). Between like glasses of one series it did no better than keeping the volume of an atom constant. The error follows the composition, for a reason that is unchecked. Ge–As–Se glasses with at most 25% Ge and at least 60% Se were 6 to 10% too light and GeS₂ 12%, while selenides with 33 to 40% Ge were within 2%, glasses with Ga within about 3%, and tellurides 0 to 5% too light. The number density is the same quantity over the known mean mass, so it has the same errors. No deposited film was compared, and nor was any gap, formation energy or coordination number.", "properties": {"density": {"bar": "met", "least_change_taken_as_resolved": "13%"}, "number density": {"bar": "met", "least_change_taken_as_resolved": "13%"}}}, "density_g_per_cm3": {"mean": 3.621, "standard_error": 0.012}, "atoms_per_nm3": {"mean": 33.615, "standard_error": 0.112}, "mean_coordination": {"mean": 2.557, "standard_error": 0.002}, "formation_energy_ev_per_atom": {"mean": -0.143, "standard_error": 0.002}, "r2scan_gap_ev": {"mean": 1.103, "standard_error": 0.042}, "r2scan_gap_without_tail_states_ev": {"mean": 1.856, "standard_error": 0.023}, "hse06_gap_ev": {"mean": 1.557, "standard_error": 0.051}, "hse06_gap_without_tail_states_ev": {"mean": 2.372, "standard_error": 0.021}, "each_glass_density_g_per_cm3": [3.686, 3.631, 3.651, 3.547, 3.607, 3.707, 3.64, 3.653, 3.592, 3.67, 3.589, 3.593, 3.613, 3.539, 3.652, 3.565], "neighbours": {"As": {"As": {"number": 1.104, "distance_angstrom": 2.522}, "Si": {"number": 0.002, "distance_angstrom": 2.4}, "S": {"number": 0.442, "distance_angstrom": 2.292}, "Se": {"number": 1.459, "distance_angstrom": 2.427}}, "Si": {"As": {"number": 0.008, "distance_angstrom": 2.4}, "Si": {"number": 0.008, "distance_angstrom": 2.602}, "S": {"number": 2.346, "distance_angstrom": 2.144}, "Se": {"number": 1.646, "distance_angstrom": 2.287}}, "S": {"As": {"number": 0.957, "distance_angstrom": 2.292}, "Si": {"number": 1.042, "distance_angstrom": 2.144}, "S": {"number": 0.002, "distance_angstrom": 2.05}}, "Se": {"As": {"number": 1.627, "distance_angstrom": 2.427}, "Si": {"number": 0.377, "distance_angstrom": 2.287}, "Se": {"number": 0.007, "distance_angstrom": 2.365}}}, "small_cells": {"asked": 6, "relaxed": 6, "with_hse06": 6, "whose_relaxation_ended_early": 0, "with_crystalline_order": 0}, "run_times": ["a learned potential's quench at 0.5 K/ps in LAMMPS, 4 melts to a run, 4 runs (400 atoms): 7,067 to 7,832 s each on 4 vCPUs (AMD EPYC).", "a learned potential's quench of 6 small cells in LAMMPS (77 atoms): 290 s on 4 vCPUs (AMD EPYC).", "r²SCAN-D3 relaxation, 6 runs (77 to 81 atoms): 139 to 544 s each on 16 vCPUs (AMD EPYC).", "r²SCAN-D3 single point, 6 runs (77 to 81 atoms): 9 to 17 s each on 16 vCPUs (AMD EPYC).", "HSE06 single point, 6 runs (77 to 81 atoms): 27 to 56 s each on 16 vCPUs (AMD EPYC)."]}